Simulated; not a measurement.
{"formula": "La3RhAuO", "space_group": "P2_1/m", "property": "optical response and colour of a metal", "method": {"name": "r²SCAN", "program": "dft", "known_error": "In our tests on 21 metals, its reflectance near 633 nm missed the measured one by 4 percentage points in the median, but by 19 to 28 in copper, TiN and AuAl₂, and in an earlier test by 38 in VN."}, "notes": ["The spectrum is that of independent particles, without local fields or spin–orbit coupling. The free electrons' damping isn't calculated, but taken as 0.1 eV. The transitions between bands are smeared by 0.1 eV, and their lifetimes, which would smooth peaks and dips, are left out.", "A reflectance is a flat surface's at normal incidence, and the colour is that of its mirror reflection in daylight. They and ε are means over polarisations. The film is free-standing and has that mean ε, and the sunlight is AM1.5G. The sphere is far smaller than the wavelength, and a value for a range is a mean over photon energy. The dip is the lowest clear local minimum from 390 to 750 nm, and its place is only rough.", "r²SCAN misplaces the f levels of La, so the transitions from or to them are unreliable.", "The lowest plasmon is taken as the first energy at which ε₁ rises through zero with an ε₂ under 2, or under 5 if that zero is sharp. The strongest peak of energy loss can lie far higher. Over 8 eV ε₁ often grazes zero, so the plasmon can be many eV wide, and another zero could have counted. Its energy hasn't been tested against measurement."], "values": {"unscreened_plasma_energy_of_free_electrons_eV": 1.9, "least_unscreened_plasma_energy_over_polarisations_eV": 1.49, "polarisation_of_plasmon_and_onset": "in the direction in which the crystal conducts best", "lowest_plasmon_eV": 11.63, "interband_onset_eV": null, "reflectance_percent": {"450 nm": 42, "550 nm": 38, "633 nm": 45, "650 nm": 46}, "permittivity_at_633_nm": {"ε1": -0.9, "ε2": 11}, "dip_in_reflectance": {"wavelength_nm": 510, "reflectance_percent": 37}, "interband_ε2": {"0.5 eV": 56, "0.75 eV": 36, "1 eV": 26, "1.25 eV": 22, "1.5 eV": 17, "2 eV": 11, "3 eV": 10, "5 eV": 6.8}, "plasmonic_quality_−ε1/ε2_at_633_nm": 0.08, "colour_CIELAB": {"L*": 69, "a*": 7, "b*": -2, "C*": 8}, "sunlight_absorbed_by_an_opaque_piece_percent": 50, "daylight_through_a_10_nm_film_percent": 42, "width_of_hyperbolic_range_eV": 0.0, "absorption_of_a_small_sphere_in_water_um2_per_um3": {"400 to 700 nm": 20, "700 to 1350 nm": 8.0}, "mean_interband_ε2_from_800_to_2500_nm": 29}, "structure": {"cell": {"a": 8.66, "b": 4.16, "c": 9.182, "beta": 101.16}, "sites": [["La", "2e", 0.0691, 0.25, 0.3324], ["La", "2e", 0.3152, 0.25, 0.9758], ["La", "2e", 0.6217, 0.25, 0.3564], ["Rh", "2e", 0.1554, 0.25, 0.6474], ["Au", "2e", 0.6746, 0.25, 0.725], ["O", "2e", 0.5854, 0.25, 0.0918]], "relaxed_in": "r²SCAN", "starting_structure": "a calculated one from the Alexandria database"}, "ground_state": {"method": "r²SCAN", "program": "dft", "energy_above_hull_meV_per_atom": 48, "magnetic_order": "none"}, "notes_on_the_results": {"notes": ["The free electrons' plasma energy is 1.90 eV (2.2 along b, 1.9 at 3° from a and 1.5 nearly perpendicular to the ab plane). The plasmon is given for light polarised in the direction in which the crystal conducts best. That polarisation's ε₁ first rises through zero at 1.80 eV, but with an ε₂ of 14 that is too damped to count as a plasmon. The lowest zero that is sharp, or has little loss, is the plasmon at 11.63 eV.", "Up to 8 eV, the mean ε₂ of the transitions between bands has local peaks of 11 at 2.8 eV and 7.4 at 4.8 eV. For light polarised in the direction in which the crystal conducts best, the ε₂ of the transitions between bands is already over 1 at 0.3 eV, the lowest energy that is looked at, so no onset is given. A clear window, in which it stays under 1 just above the plasmon, is looked for only where the plasmon lies under 5 eV.", "At 633 nm, by axis, ε is −2.9 + 13i nearly perpendicular to the bc plane, −0.24 + 14i along b and 0.44 + 7.1i at 3° from c. Depending on the polarisation, the reflectance runs from 35 to 52%, a contrast of 17 points.", "Between 0.5 and 5 eV, a small sphere of it in water absorbs with its most prominent peak at 4.08 eV, where its cross-section for each volume is 57 μm² per μm³ and ε is −0.75 + 4.5i for the polarisation that absorbs most. The sphere's plasmon needs ε₁ near −3.5 and a small ε₂.", "From 2.78 eV to 4.35 eV, ε₁ is negative for one polarisation and positive for another, and that is the widest of several such stretches. But to count as hyperbolic it has to be larger in size than ε₂ in both, and no such range is 0.05 eV wide. Within that stretch it comes nearest at 3.70 eV, where ε is −2.2 + 5.9i along b and 2.3 + 6.1i at 3° from c."]}, "run_times": {"this_property": ["r²SCAN single point with independent-particle optics (12 atoms, 180 k-points, 247 bands, k·p interpolation between the k-points): 1.7 min on 16 vCPUs (AMD EPYC)."]}}